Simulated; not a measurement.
{"formula": "BaSi2O5", "space_group": "C2/c", "property": "effective masses", "method": {"name": "r²SCAN without spin–orbit coupling or phonons, as the bare bands' conductivity masses, averaged over each edge's carriers at 300 K", "program": "The DFT code and BoltzTraP2 26.3.1"}, "notes": ["A carrier's mass is the harmonic mean over directions.", "The distance to the next band is the least at one k-point, among the states within 0.1 eV of the edge.", "A density-of-states mass gives the effective density of states at 300 K, and can lie under the conductivity mass where a band isn't parabolic.", "The remaining notes are on the crystal's structure and ground state.", "The gap in r²SCAN is typically 20 to 30% too narrow, by our tests."], "caution": "Some of these results are doubtful; see the notes after them.", "values": {"electron_mass_mₑ": 0.49, "electron_masses_by_direction_mₑ": {"at 24° from the normal to the ab plane": 0.48, "along b": 0.49, "at 24° from a": 0.51}, "electron_density_of_states_mass_mₑ": 0.48, "effective_density_of_conduction_states_at_300_K_per_cm3": 8.4e+18, "conduction_bottom_at": "Γ", "distance_to_the_next_conduction_band_eV": 0.72, "hole_mass_mₑ": 11, "hole_masses_by_direction_mₑ": {"at 4° from c": 6.4, "at 4° from the normal to the bc plane": 14, "along b": 23}, "hole_density_of_states_mass_mₑ": 6.2, "effective_density_of_valence_states_at_300_K_per_cm3": 3.9e+20, "valence_top_at": "Γ", "distance_to_the_next_valence_band_eV": 0.0}, "structure": {"cell": {"a": 23.229, "b": 4.658, "c": 13.657, "beta": 97.53}, "sites": [["Ba", "4a", 0, 0, 0], ["Ba", "8f", 0.1638, 0.4522, 0.4363], ["Si", "8f", 0.0664, 0.1068, 0.7711], ["Si", "8f", 0.1022, 0.4118, 0.1505], ["Si", "8f", 0.2371, 0.3756, 0.1795], ["O", "4e", 0, 0.7699, 0.25], ["O", "8f", 0.0704, 0.4665, 0.5499], ["O", "8f", 0.0694, 0.1216, 0.1807], ["O", "8f", 0.0864, 0.0065, 0.379], ["O", "8f", 0.1077, 0.3791, 0.7477], ["O", "8f", 0.1687, 0.3228, 0.1354], ["O", "8f", 0.2296, 0.0076, 0.906], ["O", "8f", 0.237, 0.436, 0.7808]], "relaxed_in": "r²SCAN", "starting_structure": "a measured one from the Crystallography Open Database"}, "ground_state": {"method": "r²SCAN", "program": "dft", "energy_above_hull_meV_per_atom": 0, "magnetic_order": "none"}, "notes_on_the_results": {"notes": ["A check of the slopes at some points suggests that the interpolation makes the holes about 12% too heavy."], "on_the_method": {"known_error": "We have no test on bands as narrow as its holes', whose masses depend strongly on the functional, and whose real carriers often hop as small polarons, while in our tests the electrons' masses of 12 semiconductors were 8% off HSE06's."}}, "run_times": {"this_property": ["r²SCAN single point with band energies, 6 runs (48 atoms, 15 k-points): from 19 s (bands at 24 k-points) to 3.0 min (bands at 320 k-points) on 16 vCPUs (AMD EPYC), summing to 8.5 min.", "BoltzTraP2, band interpolation and Boltzmann transport (48 atoms, 16 bands, 273 irreducible k-points): 21 s on 4 vCPUs (AMD EPYC).", "Together these used 2.3 vCPU-hours."]}}